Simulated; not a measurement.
{"formula": "NaMgPuCl6", "space_group": "P-31c", "property": "band gap", "method": {"name": "HSE06, without phonons or spin–orbit coupling", "program": "dft", "known_error": "We have no test on such magnets, and in our tests on four magnetic dioxides of actinides HSE06 missed the measured gap by 0.3 eV on average."}, "notes": ["The least direct gap is taken within one spin.", "Spin–orbit coupling, which is left out, splits a partly filled f shell, and may change this gap markedly.", "The remaining notes are on the crystal's structure and ground state.", "A partly filled 5f shell has several states in r²SCAN, and a calculation can end in one that is up to 0.1 eV per atom above the lowest, with another gap and another ranking of the magnetic orders.", "r²SCAN puts the filled 5f levels of plutonium too high and the empty ones too low, so the real gap may be much wider than r²SCAN's, as it was by 1.5 to 2 eV in our tests of three dioxides.", "r²SCAN+rVV10 can choose the wrong magnetic order, or give one to a crystal that really has none."], "caution": "The crystal's structure or ground state is in some doubt; see the notes after the results.", "structure": {"cell": {"a": 6.713, "c": 11.882}, "sites": [["Na", "2b", 0, 0, 0], ["Mg", "2c", "1/3", "2/3", 0.25], ["Pu", "2d", "2/3", "1/3", 0.25], ["Cl", "12i", 0.0254, 0.3627, 0.1293]], "relaxed_in": "r²SCAN+rVV10", "starting_structure": "a calculated one from the Alexandria database"}, "values": {"band_gap_eV": 3.63, "gap_type": "indirect", "valence_top_at": "Γ", "conduction_bottom_at": "M", "least_direct_gap_eV": 3.67, "least_direct_gap_at": "Γ", "band_gap_with_spin_orbit_eV": null}, "ground_state": {"method": "r²SCAN+rVV10", "program": "dft", "energy_above_hull_meV_per_atom": 38, "band_gap_eV": 1.12, "band_gap_with_spin_orbit_eV": 0.98, "magnetic_order": "ferromagnetic", "kind_of_order_is_decided_in_this_method": false}, "notes_on_the_results": {"notes": ["Both edges belong to the majority spin.", "HSE06 with spin–orbit coupling isn't set up here for magnets. The change that the coupling makes in r²SCAN+rVV10 would leave a gap of 3.49 eV, but what it does to this partly filled shell there needn't hold in HSE06.", "The remaining notes are on the crystal's structure and ground state.", "The ground state's moments on plutonium are the spins alone, without the orbital moments that spin–orbit coupling brings. The real moments on plutonium, and their order, may be quite different, or they may vanish.", "The magnetic order is undecided, since the lowest states are too close to rank with confidence.", "A distortion to a lower symmetry strains the crystal by up to 0.4% and shifts atoms by up to 0.01 Å, which is averaged out in the structure that is given."]}, "run_times": {"this_property": ["HSE06 single point with band energies, 2 runs (18 atoms, 18 k-points, bands at 5 k-points, spin-polarised): 5.2 to 8.3 min each on 16 vCPUs.", "PBEsol+U single point, 2 runs (18 atoms, 12 k-points, spin-polarised): 37 to 57 s each on 4 vCPUs (Intel Xeon).", "PBEsol+U search for the lowest filling of the orbitals (18 atoms, 12 k-points, spin-polarised, light settings): 3.4 min on 4 vCPUs (Intel Xeon).", "Together these used 3.9 vCPU-hours."]}}